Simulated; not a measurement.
{"formula": "Sr5Ge2N6", "space_group": "C2/c", "property": "point defect", "of": {"defect": "Sb on Ge's site"}, "method": {"name": "HSE06 supercell at one k-point, with the atoms held where r²SCAN left them after a search in PBEsol, and corrected for its size", "program": "VASP 6.6.1, with our DFT code for the band gap and the permittivities, and pydefect 0.10.1 for the correction", "known_error": "Twenty donors' levels were 0.13 eV from measured ones on average, but the eight deeper than 0.1 eV were 0.3 off and the worst 1.2."}, "notes": ["Charges from +1 to −1 were calculated, in a supercell of 78 atoms whose images lie 10.4 Å apart. There, at one mean-value k-point, away from Γ, VASP relaxed twelve defect structures with PBEsol, and then, with r²SCAN, the best at each charge that the defect held. A relaxation stops, often at its first step in the second functional, once it is predicted to gain under 4 meV more in the first or 8 meV in the second, and that gain is counted. One that runs out of steps may have up to 50 meV left. The size correction (after Kumagai and Oba) uses a static permittivity of 17 to 37 by axis.", "Only the nearest neighbours are listed, so longer bonds may be left out.", "The remaining notes are on the crystal's structure and ground state.", "The gap in r²SCAN is typically 20 to 30% too narrow, by our tests."], "caution": "Some of these results are doubtful; see the notes after them.", "structure": {"cell": {"a": 10.381, "b": 6.556, "c": 13.561, "beta": 100.17}, "sites": [["Sr", "4e", 0, 0.1215, 0.25], ["Sr", "8f", 0.0581, 0.2344, 0.9968], ["Sr", "8f", 0.1553, 0.4122, 0.7155], ["Ge", "8f", 0.223, 0.3746, 0.4239], ["N", "8f", 0.0564, 0.4613, 0.373], ["N", "8f", 0.1484, 0.0435, 0.6483], ["N", "8f", 0.2169, 0.0744, 0.4364]], "relaxed_in": "r²SCAN", "starting_structure": "a calculated one from the Materials Project"}, "values": {"host_band_gap_eV": 2.51, "stable_charges": null, "transition_levels": [{"charges": "+1/-1", "above_valence_band_eV": null, "below_conduction_band_eV": null}]}, "ground_state": {"method": "r²SCAN", "program": "our DFT code", "energy_above_hull_meV_per_atom": 0, "magnetic_order": "none"}, "notes_on_the_results": {"notes": ["VASP then ran HSE06 on two of the defect's structures and on the perfect cell, with the atoms held. Those are the states that were stable in r²SCAN or might become so, and the hybrid hasn't tested any other charge. The valence-band top is the perfect cell's highest level, moved by r²SCAN's step from its k-point to the true top, and the gap of 2.5 eV is HSE06's by our DFT code.", "As the Fermi level rises through the gap, the defect's charge seems to go from +1 to −1. (+1/−1) isn't settled: at a charge of 0, the search for a trapped electron found only one that has at most a quarter of its orbital on any one atom, and whose depth this method can't give. Such a carrier can still be a small polaron that one atom shares with its neighbours. By r²SCAN or r²SCAN+rVV10, with the self-interaction taken out, most that we examined had over two thirds of their orbital on seven atoms. Whatever that state's energy, the charges +1 and −1 cross 2.12 eV above the valence-band top and 0.39 eV below the conduction-band bottom, so the donor level is at least that deep. The charge of −1 may not be stable at all, since the state at a charge of 0 may lie lower.", "Counting from the valence-band top, the study from r²SCAN's energies, in the same gap, has (+1/−1) unsettled at 2.07 eV.", "At a charge of +1, it has 4 N at 1.95 to 2.07 Å, where Ge had 4 N at 1.84 to 1.98 Å. At a charge of −1, it has 3 N at 2.02 to 2.05 Å, where Ge had 4 N at 1.84 to 1.98 Å (of which 1 N is now 3.54 Å away), and lies 1.0 Å off the site.", "HSE06 often makes so wide a gap too narrow, by a few tenths of an eV or, in the widest, by over 2 eV, so levels may lie further from one edge or both than is given, and one just inside the true gap may be missed."]}, "run_times": {"this_property": ["Our DFT code, r²SCAN single point (26 atoms, 24 k-points): 23 s on 4 vCPUs (AMD EPYC).", "Our DFT code, HSE06 single point with band energies (26 atoms, 30 k-points, bands at 3 k-points): 4.0 min on 16 vCPUs (AMD EPYC).", "Our DFT code, r²SCAN single point with band energies (26 atoms, 50 k-points, bands at 4 k-points): 26 s on 16 vCPUs (Intel Xeon).", "Our DFT code, r²SCAN DFPT Γ-point phonons, permittivity and Born charges with their ground state (26 atoms, 32 k-points, further k-points of its own for the field's response): 2.4 min on 16 vCPUs (AMD EPYC).", "Our DFT code, r²SCAN DFPT Γ-point phonons with their ground state (26 atoms, 147 k-points): 4.1 min on 16 vCPUs (AMD EPYC).", "pydefect, finite-size charge corrections, 21 runs: 2 to 7 s each on 4 vCPUs, summing to 66 s.", "Its runs, timed or not, include those on the perfect crystal, and the semilocal search for the defect's structures."]}}